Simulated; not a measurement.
{"formula": "ScPd2AgAl2", "space_group": "P-3m1", "property": "relaxed structure and formation energy", "method": {"name": "r²SCAN", "program": "dft", "known_error": "On alloys and other crystals with few anions or none in our tests, it missed measured formation enthalpies by 0.05 eV per atom and volumes by 1.5% on average. Its competing phases and elements may have used any of our builds. Put on one zero, their energies agreed within 0.13 meV per atom in nine of ten, but about one magnetic run in fifty ended in another state."}, "notes": ["A learned potential took the relaxation's first steps, and DFT finished it. No distortion of lower symmetry was looked for, except any that an order of spins or orbitals brings, so the crystal may be unstable against one.", "The hull is built from a list of measured and predicted phases of these elements, in the same method. Most of those were relaxed by a learned potential and then loosely by DFT, which in a few left the potential's cell as it was.", "In our tests the cohesive energies of 22 transition metals missed by 0.4 eV per atom on average, and a compound carries its elements' errors in proportion.", "The states at the Fermi level are averaged over about 0.1 eV.", "The formation energy is relative to hcp Sc (ferromagnetic in r²SCAN, unlike the real metal; the moments lower that metal by about 40 meV per Sc atom), fcc Pd (ferromagnetic in r²SCAN, unlike the real metal; the moments lower that metal by about 10 meV per Pd atom), fcc Ag and fcc Al.", "Our list of phases has no other structure of this formula, so none was compared."], "structure": {"cell": {"a": 4.397, "c": 5.864}, "sites": [["Sc", "1a", 0, 0, 0], ["Pd", "2d", "1/3", "2/3", 0.2525], ["Ag", "1b", 0, 0, 0.5], ["Al", "2d", "1/3", "2/3", 0.7052]], "relaxed_in": "r²SCAN", "before_relaxation": {"source": "a calculated one from the Alexandria database", "space_group": "P-3m1", "cell": {"a": 4.423, "c": 5.919}, "sites": [["Sc", "1a", 0, 0, 0], ["Pd", "2d", "1/3", "2/3", 0.2498], ["Ag", "1b", 0, 0, 0.5], ["Al", "2d", "1/3", "2/3", 0.7063]]}}, "values": {"formation_energy_eV_per_atom": -0.677, "energy_above_hull_meV_per_atom": 83, "cohesive_energy_eV_per_atom": 4.39, "band_gap_eV": 0.0, "states_at_fermi_level_per_eV_per_atom": 0.41, "unenhanced_sommerfeld_coefficient_mJ_per_K2_per_mol_of_atoms": 0.98, "density_g_per_cm3": 7.1, "volume_Å3_per_atom": 16.36, "magnetic_order": "none", "dimensions_of_bonding": 3, "is_polar": false, "nearest_neighbours_Å": {"Pd–Al": 2.55, "Ag–Al": 2.81, "Sc–Ag": 2.93}, "neighbours": {"Sc": "2 Ag at 2.93 Å, 6 Pd at 2.94 Å and 6 Al at 3.07 Å", "Pd": "5 Al (3 at 2.55, 1 at 2.65 and 1 at 3.21 Å), 3 Ag at 2.92 Å and 3 Sc at 2.94 Å", "Ag": "6 Al at 2.81 Å, 6 Pd at 2.92 Å and 2 Sc at 2.93 Å", "Al": "5 Pd (3 at 2.55, 1 at 2.65 and 1 at 3.21 Å), 3 Ag at 2.81 Å and 3 Sc at 3.07 Å"}, "shortest_distances_of_other_pairs_Å": {"Al–Al": 3.5, "Pd–Pd": 3.86}, "lowest_mixture_of_other_formulas": [{"formula": "PdAl", "space_group": "P2_13", "share_of_atoms": 0.417, "formation_energy_eV_per_atom": -0.926, "structure_is_from": "the Materials Project"}, {"formula": "ScPdAl", "space_group": "Pnma", "share_of_atoms": 0.375, "formation_energy_eV_per_atom": -0.893, "structure_is_by_analogy": true}, {"formula": "ScAg4", "space_group": "I4/m", "share_of_atoms": 0.208, "formation_energy_eV_per_atom": -0.187, "structure_is_from": "the Materials Project"}], "energy_above_that_mixture_meV_per_atom": 83}, "notes_on_the_results": {"notes": ["No lower state came from starting with parallel or opposed spins."]}, "run_times": {"relaxation_and_ground_state": ["The learned potential PET-MAD, first guess at the structure, which DFT may not use (6 atoms): 12 s on 4 vCPUs (AMD EPYC).", "r²SCAN single point, 7 runs: from 7 s (6 atoms, 100 k-points, spin-polarised) to 15 s (12 atoms, 192 k-points, spin-polarised, light settings) on 4 vCPUs (AMD EPYC), summing to 66 s.", "r²SCAN single point, 2 runs (12 atoms, 192 k-points, spin-polarised, light settings): 8 to 10 s each on 16 vCPUs (AMD EPYC).", "r²SCAN relaxation (6 atoms, 525 k-points, 7 steps): 12 s on 4 vCPUs (AMD EPYC).", "r²SCAN single point with band energies (6 atoms, 525 k-points, bands at 231 k-points): 13 s on 4 vCPUs (AMD EPYC).", "Together these used 12 vCPU-minutes."]}}